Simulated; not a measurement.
{"formula": "LaCu2AlGe", "space_group": "P4/nmm", "property": "electric field gradients and quadrupole couplings", "method": {"name": "r²SCAN", "program": "dft", "known_error": "In our tests on 74 crystals, 83 quadrupole couplings of various elements lay typically 10% from the measured ones, and within 25% four times in five, though small ones can be far off."}, "notes": ["The gradients are for atoms at rest. Vzz is the tensor's principal value of largest size. A coupling is the size of eQVzz/h, for the isotope's tabulated quadrupole moment Q (Stone, IAEA, INDC(NDS)-0833, 2021). A site's number counts its element's sites in the structure's order."], "caution": "Some of these results are doubtful; see the notes after them.", "structure": {"origin_choice": 2, "cell": {"a": 4.206, "c": 10.324}, "sites": [["La", "2c", 0.25, 0.25, 0.2386], ["Cu", "2a", 0.75, 0.25, 0], ["Cu", "2c", 0.25, 0.25, 0.6335], ["Al", "2b", 0.75, 0.25, 0.5], ["Ge", "2c", 0.25, 0.25, 0.871]], "relaxed_in": "r²SCAN", "starting_structure": "a guess, made by putting other elements into a known structure and scaling its cell"}, "values": {"sites": {"La": {"Vzz_1e21_V_per_m2": 6.58, "asymmetry": 0.0, "isotope": "139La", "quadrupole_coupling_size_MHz": 32.8, "highest_NQR_line_MHz": 7.03}, "Cu1": {"Vzz_1e21_V_per_m2": -0.63, "asymmetry": 0.0, "Vzz_axis": "along c", "isotope": "63Cu", "quadrupole_coupling_size_MHz": 3.35, "highest_NQR_line_MHz": 1.67}, "Cu2": {"Vzz_1e21_V_per_m2": 0.43, "asymmetry": 0.0, "Vzz_axis": "along c (towards a neighbouring Ge)", "isotope": "63Cu", "quadrupole_coupling_size_MHz": 2.3, "highest_NQR_line_MHz": 1.15}, "Al": {"Vzz_1e21_V_per_m2": -1.41, "asymmetry": 0.0, "isotope": "27Al", "quadrupole_coupling_size_MHz": 4.99, "highest_NQR_line_MHz": 1.5}, "Ge": {"Vzz_1e21_V_per_m2": 3.88, "asymmetry": 0.0, "isotope": "73Ge", "quadrupole_coupling_size_MHz": 18.4, "highest_NQR_line_MHz": 3.07}}}, "ground_state": {"method": "r²SCAN", "program": "dft", "energy_above_hull_meV_per_atom": 22, "magnetic_order": "none"}, "notes_on_the_results": {"notes": ["By Löwdin's projections, Cu1's d orbitals hold 9.69 electrons, and dxy + dx²−y² − (dxz + dyz)/2 − dz² is +0.02, with z along the axis of Vzz; Cu2's d orbitals hold 9.68 electrons, and dxy + dx²−y² − (dxz + dyz)/2 − dz² is +0.01, with z along the axis of Vzz. These counts move charge from anions to cations, so they compare only between sites with like neighbours, and to about 0.03 electron. A positive imbalance makes Vzz more positive, but uneven p orbitals, which aren't counted, often outweigh it.", "At La, Al and Ge, a coarser mesh of k-points may change the gradient by up to a quarter, or by 0.04 × 10²¹ V/m² where it is small."]}, "run_times": {"this_property": ["r²SCAN single point with electric field gradients (10 atoms, 2,250 k-points): 21 s on 16 vCPUs (AMD EPYC).", "r²SCAN single point with electric field gradients (10 atoms, 968 k-points): 30 s on 4 vCPUs (AMD EPYC).", "r²SCAN single point (10 atoms, 486 k-points): 29 s on 4 vCPUs (AMD EPYC).", "Together these used 9.5 vCPU-minutes."]}}